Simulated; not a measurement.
{"formula": "CaIn2F8", "space_group": "C2/m", "property": "point defect", "of": {"defect": "F vacancy", "site": ["F", "4i", 0.1883, 0, 0.811]}, "method": {"name": "r²SCAN supercell at one k-point, searched from several starting structures in PBEsol, corrected for its size, and set against HSE06's band edges", "program": "VASP 6.6.1, with our DFT code for the band edges and the permittivity, and pydefect 0.10.1 for the correction", "known_error": "Seven anion vacancies' levels were 0.6 eV from measured ones on average; formation energies were 0.5 eV off for Schottky and Frenkel pairs, nearly all in halides, and a like calculation of neutral oxygen vacancies was 0.8 eV off."}, "notes": ["Charges from +1 to −1 were calculated, in a supercell of 88 atoms whose images lie 11.5 Å apart. There, at one mean-value k-point, away from Γ, VASP relaxed nine defect structures with PBEsol, and then, with r²SCAN, the best at each charge that the defect held. A relaxation stops, often at its first step in the second functional, once it is predicted to gain under 4 meV more in the first or 8 meV in the second, and that gain is counted. One that runs out of steps may have up to 50 meV left. The size correction (after Kumagai and Oba) uses a static permittivity of 5.0 to 10.6 by axis. Of three sites it is on the one that is lowest at a charge of +1, by 0.09 and 0.12 eV in PBEsol. Its other charges were started only there, and on another site its levels may differ.", "The remaining notes are on the crystal's structure and ground state.", "The gap of a halide in r²SCAN is typically 25 to 35% too narrow, by our tests."], "caution": "Some of these results are doubtful; see the notes after them.", "values": {"host_band_gap_eV": 6.9, "stable_charges": [1, 0, -1], "transition_levels": [{"charges": "+1/0", "above_valence_band_eV": 5.7, "below_conduction_band_eV": 1.2}, {"charges": "0/-1", "above_valence_band_eV": 5.81, "below_conduction_band_eV": 1.09}], "formation_energy_with_fermi_level_at_valence_band_top_eV": {"+1": -4.25, "0": 1.45, "-1": 7.25}, "formation_energy_with_fermi_level_in_mid_gap_eV": -0.8, "growth_for_these_energies": {"favours_the_defect": "most", "chemical_potentials_from_elements_at_0_K_eV": {"F": -3.72}, "in_equilibrium_with": ["the phases into which the crystal would decompose, in its place", "solid InF₃ from the Materials Project", "solid InF₂ from Alexandria"]}, "opposite_growth": {"chemical_potentials_from_elements_at_0_K_eV": {"F": -1.09}, "in_equilibrium_with": ["the phases into which the crystal would decompose, in its place", "F₂ gas at 1000 K and 1 bar"], "adds_to_formation_energy_eV": 2.63}, "unpaired_electrons": {"+1": 0, "0": 1, "-1": 0}, "capture_of_a_carrier": {"charge_before": 0, "captures": "hole", "zero_phonon_line_eV": 5.7, "relaxation_energy_eV": 2.01, "mean_phonon_energy_meV": 42, "huang_rhys_factor": 47.4, "classical_barrier_to_nonradiative_capture_eV": 1.69, "emission_peak_if_radiative_eV": 3.69, "emission_width_at_300_K_eV": 0.84}}, "structure": {"cell": {"a": 8.886, "b": 6.689, "c": 5.512, "beta": 103.21}, "sites": [["Ca", "2a", 0, 0, 0], ["In", "4i", 0.3192, 0, 0.5561], ["F", "4i", 0.1883, 0, 0.811], ["F", "4i", 0.438, 0, 0.2683], ["F", "8j", 0.1433, 0.1921, 0.3206]], "relaxed_in": "r²SCAN", "starting_structure": "a calculated one from the Alexandria database"}, "ground_state": {"method": "r²SCAN", "program": "our DFT code", "energy_above_hull_meV_per_atom": 33, "magnetic_order": "none"}, "notes_on_the_results": {"notes": ["Aligned by the mean electrostatic potential, HSE06's valence-band top lies 1.09 eV below r²SCAN's, and its conduction-band bottom 0.37 eV above r²SCAN's, whose gap is 5.45 eV with the supercell's settings. Unless it is said below, a deep level stays put while those edges move, so its depth changes by that edge's shift.", "At a charge of +1, its nearest In (at first 2.02 Å away) moves about 0.25 Å outwards, and its nearest Ca (at first 2.16 Å away) moves about 0.05 Å inwards. At a charge of 0, with one unpaired electron and 60% of the atoms' spin on one In, its nearest In (at first 2.02 Å away) moves about 0.1 Å inwards, and its nearest Ca (at first 2.16 Å away) moves about 0.05 Å inwards. At a charge of −1, its nearest In (at first 2.02 Å away) moves about 0.7 Å inwards, and its nearest Ca (at first 2.16 Å away) moves about 0.15 Å outwards.", "These energies put the crystal 33 meV per atom above its competing phases of other formulas, so it is taken as level with them, which narrows the chemical potentials' range or fixes them.", "At a charge of 0 the defect can capture a hole from the valence-band top, which frees 5.70 eV. The atoms then move, by 5.6 amu^½ Å in mass-weighted distance, and give 2.01 eV to phonons, so the emission peaks at 3.69 eV. Of that relaxation, 0.58 eV is the correction for the cell's size, mostly for the ions' polarisation beyond it. The motion and its forces are only those within the cell. By the forces that set off that motion, the phonons' mean energy is 42 meV, and so the Huang–Rhys factor is 47. That makes the band 0.69 eV wide at half its height in the cold, and 0.84 eV at 300 K. The two states' parabolas cross 1.7 eV up, which is the classical barrier to capture without light. Any error in HSE06's gap passes into these energies. Stiff modes rule the phonons' mean energy, so the Huang–Rhys factor is a lower bound. The hole is taken from its band's edge, though by this method it first traps itself in this crystal, by 1.89 eV, which would lower the zero-phonon line by as much. In our tests in GaN, this method's emission peaks were 0.15 to 0.9 eV too low.", "F₂ is taken as no richer than at 1000 K and 1 bar, and all else is at 0 K. With the Fermi level less than 4.25 eV above the valence-band top its energy is below zero, so it would form until it had pushed the Fermi level back.", "The charge 0 is stable by only 0.05 eV, which is within this method's error, so it may not be stable at all. HSE06 often makes so wide a gap too narrow, by a few tenths of an eV or, in the widest, by over 2 eV, so levels may lie further from one edge or both than is given, and one just inside the true gap may be missed. The edges' error also passes into the formation energies of charged states, and of those with a shallow or localised carrier."]}, "run_times": {"this_property": ["Our DFT code, r²SCAN single point (11 atoms, 60 k-points): 13 s on 4 vCPUs (Intel Xeon).", "Our DFT code, HSE06 single point (11 atoms, 36 k-points): 15 s on 16 vCPUs (AMD EPYC).", "Our DFT code, r²SCAN single point with band energies (11 atoms, 147 k-points, bands at 4 k-points): 11 s on 4 vCPUs (Intel Xeon).", "Our DFT code, r²SCAN DFPT Γ-point phonons, permittivity and Born charges with their ground state (11 atoms, 60 k-points, further k-points of its own for the field's response): 20 s on 16 vCPUs (AMD EPYC).", "pydefect, finite-size charge corrections, 10 runs: 2 to 3 s each on 4 vCPUs, summing to 21 s.", "Its runs, timed or not, include those on the perfect crystal, and any on an element, but not those behind its hull of competing phases."]}}